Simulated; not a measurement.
{"formula": "Pt2Ge", "space_group": "P-62m", "property": "relaxed structure and ground state", "method": {"name": "BEEF-vdW", "program": "VASP 6.6.1", "in_general": "The crystal is relaxed with density functional theory in VASP, a plane-wave PAW code, using BEEF-vdW, a nonlocal van der Waals functional that was trained on molecules, solids and surfaces, with spin. DFT starts from a learned potential's guess (PET-MAD or PET-OMat) where that lies near the starting structure, and from the starting structure too where the guess goes far. A few collinear magnetic orders are tried wherever a moment survives, and the relaxation keeps the starting symmetry unless such an order lowers it. All this is at 0 K, for perfectly ordered crystals, without zero-point energy, spin–orbit coupling or a Hubbard U. VASP gives the energies, forces and stresses, and our own optimiser moves the atoms and the cell, with the stress corrected for the finite cutoff."}, "structure": {"cell": {"a": 6.816, "c": 3.6}, "sites": [["Pt", "3f", 0.3832, 0, 0], ["Pt", "3g", 0.7218, 0, 0.5], ["Ge", "1a", 0, 0, 0], ["Ge", "2d", "1/3", "2/3", 0.5]], "relaxed_in": "BEEF-vdW", "starting_structure": "a calculated one from the Materials Project", "before_relaxation": {"space_group": "P-62m", "cell": {"a": 6.744, "c": 3.541}, "sites": [["Pt", "3f", 0.3782, 0, 0], ["Pt", "3g", 0.7169, 0, 0.5], ["Ge", "1a", 0, 0, 0], ["Ge", "2d", "1/3", "2/3", 0.5]]}}, "values": {"volume_Å3_per_atom": 16.09, "density_g_per_cm3": 15.92, "formation_energy_eV_per_atom": -0.335, "band_gap_eV": 0.0, "magnetic_order": "none"}, "notes_on_the_results": {"notes": ["Relaxed Pt₂Ge: space group P-62m, 9 atoms in the primitive cell, 16.09 Å³ per atom, 15.92 g/cm³", "Neighbours: Pt1 has 5 Ge (1 at 2.61 and 4 at 2.78 Å) and 6 Pt (2 at 2.93 and 4 at 2.95 Å). Pt2 has 4 Ge (2 at 2.48 and 2 at 2.61 Å) and 6 Pt (2 at 2.93 and 4 at 2.95 Å). Ge1 has 9 Pt at 2.61 Å [tricapped trigonal prism]. Ge2 has 9 Pt (3 at 2.48 and 6 at 2.78 Å). The shortest Ge–Ge distance is 3.60 Å.", "Formation energy: −0.335 eV per atom, from fcc Pt (space group Fm-3m, ferromagnetic in BEEF-vdW, unlike the real metal) and Ge (space group Fd-3m).", "Magnetism: no moments. No lower state came from starting with parallel spins.", "Band gap (BEEF-vdW): none, so it is a metal. Its electrons could fill whole bands, but these overlap the next by at least 1.52 eV. The density of states at the Fermi level, averaged over about 0.1 eV, is 0.21 per eV per atom."]}, "run_times": {"this_calculation": ["VASP, BEEF-vdW single point, 4 runs (9 atoms): from 49 s (225 k-points, light settings) to 2.3 min (225 k-points, spin-polarised, light settings) on 16 vCPUs, summing to 6.0 min.", "The learned potential PET-OMat, finite-difference Hessian to precondition DFT's relaxation (9 atoms): 11 s on 4 vCPUs (AMD EPYC).", "VASP, BEEF-vdW relaxation (9 atoms, 200 k-points, 4 steps): 4.8 min on 16 vCPUs (Intel Xeon).", "VASP, BEEF-vdW single point with band energies (9 atoms, 396 k-points, bands at 98 k-points): 2.8 min on 16 vCPUs (Intel Xeon).", "Together these used 3.6 vCPU-hours."]}}